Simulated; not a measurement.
{"formula": "Sr4CdF10", "space_group": "I4/m", "property": "orbital make-up of the electronic states", "method": {"name": "r²SCAN, with Löwdin's projections of the states", "program": "our DFT code", "known_error": "In our tests on 61 crystals, our DFT code and VASP agreed within 0.05 eV on a centre and 1 point on a share nine times in ten, but another choice of orbitals often changes a share by 10 to 60% of itself, and typically moves a centre by 0.1 eV, or by 0.3 for an early metal's d and 0.7 for a metal's p."}, "notes": ["Our DFT code projects the states on free atoms' orbitals, made orthogonal by Löwdin's method, and our own script averages over energy, so counts and shares are approximate.", "A shell's centre is the mean energy of the middle 80% of its filled states, over all its element's atoms, and its marks are the means around their 10% and 90% points. Its count includes its share of the bonds, so a formally empty shell has one too.", "What a shell has below the lowest energy that is counted, as in the 2s bands of N, O and F, is left out, so its count can be short.", "In our tests against measurement (in arXiv:1505.05245 and arXiv:2007.11150), r²SCAN put the d states of Zn and Cd 1.6 to 3.2 eV too high.", "Energies are from the valence-band top, and states are counted down to −12 eV, or −17 for Cd 4d. A shell may have gaps between its marks, so its centre is a mean and needn't be a level. Weight in a distant band can pull a mark far out, and the centre too.", "The shares of the highest filled and the lowest empty state are means over any states that are degenerate with them. Those within 0.3 eV can differ, since a flatter band nearby can outweigh that state.", "The empty d shell of Sr is projected on for the shares, and not for the counts.", "The d shell of Sr is wide enough to take in part of the neighbours' states, so its weight in the filled states can be too high.", "The remaining notes are on the crystal's structure and ground state.", "The gap of a halide in r²SCAN is typically 25 to 35% too narrow, by our tests."], "caution": "Some of these results are doubtful; see the notes after them.", "structure": {"cell": {"a": 9.024, "c": 5.714}, "sites": [["Sr", "8h", 0.2024, 0.3993, 0], ["Cd", "2a", 0, 0, 0], ["F", "4d", 0, 0.5, 0.25], ["F", "16i", 0.0972, 0.1931, 0.2408]], "relaxed_in": "r²SCAN", "starting_structure": "a calculated one from the Alexandria database"}, "values": {"filled_shells": {"Cd 4d": {"electrons_per_atom": 10.0, "centre_eV": -4.46, "lower_mark_eV": -4.6, "upper_mark_eV": -2.8}, "F 2p": {"electrons_per_atom": 5.8, "centre_eV": -0.98, "lower_mark_eV": -2.0, "upper_mark_eV": -0.2}}, "shares_within_0.3_eV_of_the_valence_band_top_percent": {"F 2p": 94, "Cd 4d": 4, "Sr 4d": 1, "the rest": 1}, "shares_within_0.3_eV_of_the_conduction_band_bottom_percent": {"F 2p": 7, "Sr 4d": 1, "the rest": 91}, "shares_of_the_highest_filled_state_percent": {"F 2p": 92, "Cd 4d": 7, "the rest": 1}, "shares_of_the_lowest_empty_state_percent": {"F 2p": 6, "Sr 4d": 1, "the rest": 94}}, "ground_state": {"method": "r²SCAN", "program": "our DFT code", "energy_above_hull_meV_per_atom": 14, "magnetic_order": "none"}, "notes_on_the_results": {"notes": ["The rest of the states lies in shells that aren't named, such as most elements' outer s, or in no orbital, as between the atoms. At the conduction-band bottom it is so large that the named shells are a poor description. Most metals' empty p shells aren't projected on, so their neighbours' counts and shares take in part of that weight."]}, "run_times": {"this_property": ["Our DFT code, r²SCAN single point with density of states, 2 runs (15 atoms, 5×5×5 k-mesh, 12×12×12 k-mesh for the density of states): 34 to 41 s each on 16 vCPUs (Intel Xeon).", "Of these, the runs added for the analysis of the shells (methods run: r²SCAN) used 9.1 vCPU-minutes.", "Of these, the runs added for the analysis of the band edges (methods run: r²SCAN) used 11 vCPU-minutes.", "A calculation may also rest on runs that weren't added for it."]}}